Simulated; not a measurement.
{"formula": "YbS", "space_group": "Fm-3m", "property": "plasma frequency and Fermi velocity", "method": {"name": "r²SCAN", "program": "The DFT code and BoltzTraP2 26.3.1", "known_error": "In our tests on 28 metals, its plasma frequencies missed the measured ones by 13% in the median and were mostly too high, most of all in the magnets Fe and FeSn, at 1.7 and 2.6 times the measured."}, "notes": ["BoltzTraP2 interpolated the bands from 364 irreducible k-points. The sums over the Fermi surface are at 300 K, without spin–orbit coupling. The plasma frequency is Drude's, unscreened. All electrons are taken to have one mean free path λ, which isn't calculated. Correlations that make electrons heavier are left out.", "The remaining notes are on the crystal's structure and ground state.", "r²SCAN binds trivalent Yb too weakly, by about 0.6 eV for each Yb atom beyond its usual error, and divalent YbCl₂ by 0.4, in our tests against measurement."], "caution": "Some of these results are doubtful; see the notes after them.", "values": {"plasma_frequency_eV": 1.32, "rms_fermi_velocity_1e5_m_per_s": 1.76, "resistivity_times_mean_free_path_1e-16_ohm_m2": 63.2}, "structure": {"cell": {"a": 5.558}, "sites": [["Yb", "4a", 0, 0, 0], ["S", "4b", 0.5, 0.5, 0.5]], "relaxed_in": "r²SCAN", "starting_structure": "a measured one from the Crystallography Open Database"}, "measured": ["The measured band gap is about 1.3 eV, from the filled 4f states to the conduction band, at an unstated temperature, taken here to be of the form with space group Fm-3m (quoted by Matsunami et al., arXiv:0907.4545, 2009).", "A measured gap includes the effects of vibrations and of spin–orbit coupling, which usually narrow it, and an optical one is lower again by the exciton's binding. Where the gap is indirect, a value that isn't said to be direct or indirect may be the lowest direct gap."], "ground_state": {"method": "r²SCAN", "program": "dft", "energy_above_hull_meV_per_atom": 0, "magnetic_order": "none"}, "notes_on_the_results": {"notes": ["A gap has been measured in this crystal, though the bands that are used here have none. So it may really be no metal, and the results hold only for the calculated state.", "r²SCAN puts ytterbium's filled 4f states too high, so the real crystal may be a semiconductor, with no Fermi surface.", "The remaining notes are on the crystal's structure and ground state.", "Its volume ends 6% smaller than in the measured structure from which it began, which is beyond the usual error.", "r²SCAN puts ytterbium's filled 4f states too high, which often closes a gap. In that functional the crystal's electrons nearly fill whole bands, so the real one may well be a semiconductor.", "Spin–orbit coupling takes the ground state's density of states at the Fermi level from 0.51 to 1.00 per eV per atom. So large a change may come from a sharp peak, and is then unreliable."]}, "run_times": {"this_property": ["r²SCAN single point with band energies, 5 runs (2 atoms, 1,024 k-points): from 3 s (bands at 72 k-points) to 6 s (bands at 364 k-points) on 4 vCPUs (AMD EPYC), summing to 22 s.", "BoltzTraP2, band interpolation and Boltzmann transport, 3 runs (2 atoms, 8 bands): from 16 s (364 irreducible k-points) to 24 s (72 irreducible k-points) on 4 vCPUs (AMD EPYC), summing to 63 s.", "Together these used 5.7 vCPU-minutes."]}}